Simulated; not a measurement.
{"what": "the Si 2p XPS line at a defect", "defect": "interstitial H", "place": "8.2 Å into the Si from interface 1, stretched Si(001) under SiO₂", "stack": "SiO₂ on stretched Si(001)", "series": ["XPS lines: interstitial H beside site 64 in a stack of SiO₂ on Si(001) (model 3), and in stacks of the same bonding, by the stack's biaxial strain"], "model": "The clean cell has 208 atoms and is 11.1 × 11.1 Å in the plane. It repeats 18 Å of Si and 12 Å of amorphous SiO₂, with no vacuum. In the plane the Si is stretched by 1.5% from r²SCAN's lattice constant (a = 5.444 Å), and the oxide with it. The film is one small, fully bonded network of about 2.1 g/cm³, which stands in for the glass. The channel's atoms with one, two and three bonds to O number 2, 5 and 2 at interface 1, and 2, 5 and 0 at interface 2. The cell has the bonds of a model of SiO₂ on Si(001). That is one of 48 networks that were annealed by switching bonds under a model of springs, with six H atoms on chosen sorts of site. The learned potential PET-MAD relaxed the lowest, and r²SCAN chose among eight for a low energy, a clean gap, a small field in the channel and a usual density. The cell was aged until 47 anneals and pushes with PET-MAD proposed nothing that r²SCAN put 0.01 eV lower. r²SCAN then relaxed its atoms and its period. A real interface has many local structures, and this is only one. The disorder of so small a cell leaves a built-in field of about 0.5 V/nm in the film, in HSE06, which shifts its levels with depth.", "method": "XPS binding energies by ΔSCF in VASP 6.6.1, with plane waves to 420 eV and PAW potentials, in the screened hybrid HSE06, the meta-GGA r²SCAN and the GGA PBEsol, each self-consistent. A binding energy is the total energy with one core electron taken from one atom, less the ground state's, with the atoms held. The valence electrons relax about the hole. The hole is spherical and has no spin, and the other core electrons are frozen, so there are no multiplets, spin–orbit splittings, satellites or widths. The structures were relaxed beforehand in our DFT code's HSE06. The runs have the one k-point (¼, ¼, ¼). The electron leaves the cell, and the hole's periodic images are removed by this study's own solution of Komsa and Pasquarello's model, with the layers' calculated optical permittivities. That leaves a lone hole at its nearest interface, with the thick layer on each side going on for ever, and with any layer of under 8.5 Å between them as it is. No layer has free carriers. The defect has the lowest form that a search found near its site, from starts that were built by rule or proposed by learned potentials. It's named as it was built, and its bonds show what it became. Only a few of the added and near atoms have a hole. Most near ones were picked for a bond to an added atom or for the largest change of their potential in our DFT code, so they aren't typical. Each charge has the spin that a search for lower electronic states found in our DFT code, and keeps it with the hole. Of the charges that stayed at the defect, those given are up to three that HSE06 has lowest as the Fermi level crosses the gap of Si, with the one at its top, and the neutral one of a bare O vacancy. None under −4 was tried, and those over +4 only for some impurities and added protons. The defect's own images are removed by that model too, with static permittivities, and its cell is lined up with the clean stack at the far atoms. The PAW files are H, O and Si_GW. VASP's warning from BRMIX comes once, as a charged cell's run starts from neutral atoms' densities, and is harmless there. Where mixing didn't settle, a run went on by direct minimisation, and any error from FEXCP is that first try's.", "known_errors": "Against measurements, this study's HSE06 values (r²SCAN's at metals) were off on average by 0.32 eV (28.4%) in 55 shifts of atoms at interfaces or defects (with the right sign in 50 of the 51 of 0.3 eV or more), 0.33 eV (12.1%) in 16 shifts between layers (with the right sign in 16 of the 16 of 0.3 eV or more) and 0.42 eV (42% of a typical shift of 1 eV) in 38 lines counted from another element's or from a metal's Fermi level. Our marks are 25% with nine right signs in ten for each of the first two groups, and 0.5 eV for the third. By those, the first misses. Without GeO₂'s values, whose miss led us to change Ge's PAW file, the first group was 0.29 eV (26.6%) off, and the first misses. 49 more measured values have no calculated one. A measured peak's assignment to a bonding is itself often inferred, and some were measured on another shell, as Ga's and Ge's 3d. Of the shifts in the first two groups, Si's 36 were 0.20 eV (10.8%) off. As a test of the frozen core, HSE06's shifts between gas molecules were set against all-electron ΔSCF in PySCF: Si 2p was, on average over 5 shifts, 0.26 eV (12%) too large. In r²SCAN, a cell of twice the area moved six shifts in three clean stacks by up to 0.04 eV (4% of a shift of 1 eV), and a 4 × 4 mesh of k-points by up to 0.01. A shift between two layers includes this model's interface dipole. Its error can only be judged from the band offsets, which have the functional's own error too. Over this study's defects the size checks average 0.02, 0.03 and 0.07 eV at charges 0, ±1 and ±2 (about 9, 3 and 6% of the initial-state changes), though far-reaching forms have none. At ±3 and ±4, where few have one, the correction for the defect's images averages 0.4 eV (25%). No higher charge has one, so those are the least sure. ", "notes": ["No value is given where the hole pulls an empty level under the filled ones, and draws electrons into it, which sudden photoemission need not do. That is so in r²SCAN and PBEsol for Si64 in charge +1 and Si55 in charge +1."], "conventions": "A shift is positive where the binding energy is higher, and counts from a layer's mean line in the clean stack: Si 2p from that of the Si. A mean line is that of the layer's regular inner atoms, with their mean initial state and the mean screening of up to three of them. A shift's initial-state part is that of the core's Kohn–Sham level in the ground state, and its final-state part is the rest, which comes from how the hole is screened. Each binding energy is calculated as a difference from the same line in a gas, and put on an absolute scale by the measured Si 2p at 107.3 eV in SiH₄ (as given in Ozaki, arXiv:1607.05544, 2016). A shift uses no measured value. The valence edge of Si is its bulk's, at the layer's middle in the clean stack, in each functional's own bands, and a crystal's includes spin–orbit coupling. Its distance from this cell's last filled level is our DFT code's, with r²SCAN's for PBEsol. A measurement from the Fermi level is higher by that level's height over the edge. An IAO charge is an atom's charge in our DFT code's intrinsic atomic orbitals, in HSE06, without the hole. Atoms keep their numbers in the clean stack. A depth counts from the plane that divides two layers, which an interface's own atoms can lie on either side of. Both interfaces are stretched Si(001) under SiO₂. Added atoms follow the last. A change is an atom's binding energy with the defect, less its own in the clean stack. Places in Å count from the defect's centre, with z across the layers. A size check is what a cell of twice the area, relaxed again, would add to a line's initial-state part, going by the potential at that atom in our DFT code's HSE06. The values don't include it.", "mean_lines_of_the_clean_stack": [{"line": "Si 2p", "layer": "Si", "inner_atoms": 72, "of_which_a_hole_counts_in_the_mean": 1, "shift_eV": "the zero", "Si 2p binding energy from the valence edge of Si, eV": {"HSE06": 99.3, "r²SCAN": 99.43, "PBEsol": 99.75}, "standard_deviation_of_their_initial_state_shifts_in_PBEsol_eV": 0.08, "slope_of_the_layer's_initial_state_shifts_along_z_in_PBEsol_eV_per_nm": -0.02, "part of the line that is screening by the other layers, in the continuum model, eV": 0.02}, {"line": "Si 2p", "layer": "amorphous SiO₂", "inner_atoms": 16, "of_which_a_hole_counts_in_the_mean": 3, "shift_eV": {"HSE06": 4.2, "r²SCAN": 4.31, "PBEsol": 3.92}, "Si 2p binding energy from the valence edge of Si, eV": {"HSE06": 103.5, "r²SCAN": 103.74, "PBEsol": 103.68}, "standard_deviation_of_their_initial_state_shifts_in_PBEsol_eV": 0.25, "slope_of_the_layer's_initial_state_shifts_along_z_in_PBEsol_eV_per_nm": 0.74, "part of the line that is screening by the other layers, in the continuum model, eV": -0.21}], "the_same_atoms_in_the_clean_stack": [{"atom": "Si64", "place": "7.6 Å into the Si from interface 1", "bonds_angstrom": {"Si72": 2.351, "Si56": 2.366, "Si71": 2.368, "Si55": 2.373}, "iao_charge": 0.0, "Si 2p shift, eV": {"HSE06": -0.03, "r²SCAN": -0.02, "PBEsol": -0.02}, "parts_of_PBEsol's_shift_eV": {"initial_state": -0.03, "final_state": 0.01}}, {"atom": "Si55", "place": "8.7 Å into the Si from interface 2", "bonds_angstrom": {"Si46": 2.369, "Si47": 2.371, "Si64": 2.373, "Si61": 2.377}, "iao_charge": 0.0, "Si 2p shift, eV": {"HSE06": 0.02, "r²SCAN": 0.02, "PBEsol": 0.02}, "parts_of_PBEsol's_shift_eV": {"initial_state": 0.02, "final_state": 0.0}}], "with_the_defect": [{"charge": "+1", "net_spin_moment_mu_B": 0, "Fermi levels at which our DFT code's HSE06 has it lowest of the charges that stayed at the defect, in eV over the valence edge of Si where that layer comes nearest, in a gap of 0.88 eV": [0.0, 0.69], "place": "8.2 Å into the Si from interface 1", "new_bonds_angstrom": {"Si55–H209": 1.6, "Si64–H209": 1.6}, "broken_bonds_angstrom": {"Si55–Si64": 3.18}, "atoms_with_a_hole": [{"atom": "Si64", "which": "bonded to the added H", "place": "7.3 Å into the Si from interface 1", "bonds_angstrom": {"H209": 1.597, "Si72": 2.329, "Si56": 2.338, "Si71": 2.349}, "iao_charge": 0.23, "Si 2p shift, eV": {"HSE06": 1.06}, "change_eV": {"HSE06": 1.08}, "size_check_eV": -0.01}, {"atom": "Si55", "which": "bonded to the added H", "place": "8.5 Å into the Si from interface 2", "bonds_angstrom": {"H209": 1.597, "Si61": 2.349, "Si46": 2.349, "Si47": 2.356}, "iao_charge": 0.23, "Si 2p shift, eV": {"HSE06": 1.11}, "change_eV": {"HSE06": 1.09}, "size_check_eV": -0.01}], "near_atoms_angstrom": {"H209": [0.0, 0.0, 0.0], "Si55": [-0.84, 1.05, -0.86], "Si64": [1.02, -0.83, 0.9], "Si47": [-2.05, -0.58, -2.05], "Si71": [-0.59, -2.03, 2.14], "Si56": [2.25, -2.05, -0.67], "Si72": [2.2, 0.8, 2.08], "Si46": [0.81, 2.25, -2.02], "Si61": [-2.07, 2.28, 0.73], "Si39": [-0.59, -1.94, -3.34], "Si79": [-1.97, -0.53, 3.34], "Si52": [-3.36, -1.95, -0.61], "Si63": [-1.95, -3.35, 0.71], "Si48": [0.78, -3.35, -2.0], "Si40": [2.14, 0.76, -3.31], "Si78": [0.7, 2.13, 3.33], "Si68": [-3.39, 0.84, 2.06]}, "PBEsol's initial-state changes of the near atoms' lines, with no hole, eV": {"Si55 2p": 0.91, "Si64 2p": 0.91, "Si47 2p": 0.37, "Si71 2p": 0.37, "Si56 2p": 0.34, "Si72 2p": 0.39, "Si46 2p": 0.38, "Si61 2p": 0.34, "Si39 2p": 0.31, "Si79 2p": 0.33, "Si52 2p": 0.31, "Si63 2p": 0.32, "Si48 2p": 0.31, "Si40 2p": 0.31, "Si78 2p": 0.33, "Si68 2p": 0.32}}, {"charge": "−1", "net_spin_moment_mu_B": 0, "Fermi levels at which our DFT code's HSE06 has it lowest of the charges that stayed at the defect, in eV over the valence edge of Si where that layer comes nearest, in a gap of 0.88 eV": [0.69, 0.88], "place": "8.8 Å into the Si from interface 2", "new_bonds_angstrom": {"Si64–H209": 1.68}, "atoms_with_a_hole": [{"atom": "Si64", "which": "bonded to the added H", "place": "7.8 Å into the Si from interface 1", "bonds_angstrom": {"H209": 1.676, "Si71": 2.351, "Si56": 2.355, "Si55": 2.361, "Si72": 2.51}, "iao_charge": 0.08, "Si 2p shift, eV": {"HSE06": -0.49, "r²SCAN": -0.48, "PBEsol": -0.43}, "parts_of_PBEsol's_shift_eV": {"initial_state": -0.45, "final_state": 0.02}, "change_eV": {"HSE06": -0.46, "r²SCAN": -0.46, "PBEsol": -0.41}, "parts_of_PBEsol's_change_eV": {"initial_state": -0.42, "final_state": 0.01}, "size_check_eV": -0.02}, {"atom": "Si55", "which": "2.6 Å from the defect's centre", "place": "8.7 Å into the Si from interface 2", "bonds_angstrom": {"Si61": 2.351, "Si46": 2.359, "Si64": 2.361, "Si47": 2.365}, "iao_charge": -0.03, "Si 2p shift, eV": {"HSE06": -0.63, "r²SCAN": -0.61, "PBEsol": -0.53}, "parts_of_PBEsol's_shift_eV": {"initial_state": -0.48, "final_state": -0.05}, "change_eV": {"HSE06": -0.64, "r²SCAN": -0.63, "PBEsol": -0.55}, "parts_of_PBEsol's_change_eV": {"initial_state": -0.5, "final_state": -0.05}, "size_check_eV": 0.03}], "near_atoms_angstrom": {"H209": [0.0, 0.0, 0.0], "Si64": [0.94, 0.92, 1.05], "Si47": [-1.61, 1.16, -1.38], "Si48": [1.16, -1.62, -1.39], "Si55": [-0.3, 2.6, -0.05], "Si56": [2.61, -0.32, -0.07], "Si63": [-1.6, -1.63, 1.32], "Si71": [-0.24, -0.28, 2.69], "Si39": [-0.23, -0.22, -2.71], "Si52": [-2.98, -0.23, -0.02], "Si53": [-0.22, -2.99, -0.04], "Si72": [2.39, 2.36, 2.49], "Si46": [1.13, 3.92, -1.38], "Si43": [3.93, 1.1, -1.4], "Si79": [-1.63, 1.18, 3.91], "Si32": [1.13, 1.13, -4.1], "Si40": [2.49, 2.47, -2.69]}, "PBEsol's initial-state changes of the near atoms' lines, with no hole, eV": {"Si64 2p": -0.42, "Si47 2p": -0.36, "Si48 2p": -0.36, "Si55 2p": -0.5, "Si56 2p": -0.5, "Si63 2p": -0.32, "Si71 2p": -0.42, "Si39 2p": -0.28, "Si52 2p": -0.27, "Si53 2p": -0.27, "Si72 2p": -0.48, "Si46 2p": -0.27, "Si43 2p": -0.26, "Si79 2p": -0.25, "Si32 2p": -0.26, "Si40 2p": -0.23}}], "agreement_of_the_functionals_on_the_changes": {"margin": 0.1, "all methods": {"on_each_atom's_sign": {"agree": 2, "disagree": 0}, "on_each_pair's_order": {"agree": 1, "disagree": 0}}, "r²SCAN against HSE06": {"on_each_atom's_sign": {"agree": 2, "disagree": 0}, "on_each_pair's_order": {"agree": 1, "disagree": 0}, "mean_difference": 0.005, "mean_absolute_difference_as_percent_of_the_mean_size": 0.9, "mean_absolute_difference_in_changes_between_atoms_as_percent_of_their_mean_size": 5.6}, "PBEsol against HSE06": {"on_each_atom's_sign": {"agree": 2, "disagree": 0}, "on_each_pair's_order": {"agree": 1, "disagree": 0}, "mean_difference": 0.07, "mean_absolute_difference_as_percent_of_the_mean_size": 12.7, "mean_absolute_difference_in_changes_between_atoms_as_percent_of_their_mean_size": 22.2}}, "median minutes for one hole on 32 CPUs, with each functional starting from the last one's orbitals": {"PBEsol": 2.5, "r²SCAN": 3.4, "HSE06": 10.3}, "run_times": ["single points of the ground state in VASP, in PBEsol, then r²SCAN, then HSE06, 3 runs (208 to 209 atoms): 1,031 to 1,558 s each on 32 vCPUs (AMD EPYC, Intel Xeon).", "single points with a core hole in VASP, in PBEsol, then r²SCAN, then HSE06, 10 runs (208 to 209 atoms): 694 to 1,397 s each on 32 vCPUs (AMD EPYC, Intel Xeon)."]}